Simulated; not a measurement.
{"formula": "Ce3Pd3Bi4", "space_group": "I-43d", "property": "relaxed structure and ground state", "method": {"name": "vdW-DF3-opt2", "program": "VASP 6.6.1", "in_general": "The crystal is relaxed with density functional theory in VASP, a plane-wave PAW code, using vdW-DF3-opt2, a nonlocal van der Waals functional, with spin. DFT starts from a learned potential's guess (PET-MAD or PET-OMat) where that lies near the starting structure, and from the starting structure too where the guess goes far. A few collinear magnetic orders are tried wherever a moment survives, and the relaxation keeps the starting symmetry unless such an order lowers it. All this is at 0 K, for perfectly ordered crystals, without zero-point energy, spin–orbit coupling or a Hubbard U. VASP gives the energies, forces and stresses, and our own optimiser moves the atoms and the cell, with the stress corrected for the finite cutoff.", "caveats": ["Spin–orbit coupling, which is left out, may narrow or close this gap. In our tests on 266 insulators with bismuth, pooled over methods from PBE and r²SCAN to hybrids and G₀W₀, it took 0.45 eV off the gap in the median, and up to 1.7."]}, "notes": ["Ce's 4f electrons are in the valence. Functionals often place such levels poorly, and we haven't tested vdW-DF3-opt2 on them."], "values": {"volume_Å3_per_atom": 24.84, "density_g_per_cm3": 10.53, "formation_energy_eV_per_atom": -0.785, "band_gap_eV": 0.21, "least_direct_gap_eV": 0.25, "magnetic_order": "none"}, "structure": {"cell": {"a": 9.978}, "sites": [["Ce", "12a", 0.375, 0, 0.25], ["Pd", "12b", 0.875, 0, 0.25], ["Bi", "16c", 0.087, 0.087, 0.087]], "relaxed_in": "vdW-DF3-opt2", "starting_structure": "a calculated one from the Materials Project", "before_relaxation": {"space_group": "I-43d", "cell": {"a": 10.017}, "sites": [["Ce", "12a", 0.375, 0, 0.25], ["Pd", "12b", 0.875, 0, 0.25], ["Bi", "16c", 0.0849, 0.0849, 0.0849]]}}, "notes_on_the_results": {"notes": ["Relaxed Ce₃Pd₃Bi₄: space group I-43d, 20 atoms in the primitive cell, 24.84 Å³ per atom, 10.53 g/cm³", "Neighbours: Ce has 4 Pd at 3.06 Å and 8 Bi (4 at 3.41 and 4 at 3.49 Å). Pd has 4 Bi at 2.81 Å and 4 Ce at 3.06 Å. Bi has 3 Pd at 2.81 Å and 6 Ce (3 at 3.41 and 3 at 3.49 Å). The shortest Bi–Bi distance is 3.69 Å.", "Formation energy: −0.785 eV per atom, from fcc Ce (space group Fm-3m), fcc Pd (space group Fm-3m, ferromagnetic in vdW-DF3-opt2, unlike the real metal) and rhombohedral Bi (space group R-3m).", "Magnetism: no moments survive from a start with parallel spins.", "Band gap (vdW-DF3-opt2): 0.21 eV, indirect, from H to a point near k = (0.19, 0, 0). The least direct gap is 0.25 eV, at a point near k = (0.76, 0, 0). Spin–orbit coupling, which is left out, may narrow or close this gap. In our tests on 266 insulators with bismuth, pooled over methods from PBE and r²SCAN to hybrids and G₀W₀, it took 0.45 eV off the gap in the median, and up to 1.7. Here k is in the reciprocal axes of the conventional cell."]}, "run_times": {"this_calculation": ["VASP, vdW-DF3-opt2 single point, 2 runs (20 atoms): 10 min (4×4×4 k-mesh) and 31 min (3×3×3 k-mesh, spin-polarised, light settings) on 32 vCPUs (AMD EPYC).", "The learned potential PET-OMat, finite-difference Hessian to precondition DFT's relaxation (20 atoms): 13 s on 4 vCPUs (AMD EPYC).", "VASP, vdW-DF3-opt2 relaxation (20 atoms, 3×3×3 k-mesh, 3 steps): 7.3 min on 32 vCPUs (AMD EPYC).", "VASP, vdW-DF3-opt2 single point with band energies (20 atoms, 4×4×4 k-mesh, bands at 49 k-points): 12 min on 32 vCPUs (Intel Xeon).", "Together these used 32 vCPU-hours."]}}